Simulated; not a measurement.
{"formula": "YHfCu2Ga2", "space_group": "P-6m2", "property": "magnetic moments under pressure", "method": {"name": "r²SCAN, from cells of slightly less and more volume with the shape and atoms relaxed, at 0 K", "program": "dft", "known_error": "In our tests of r²SCAN on three strongly magnetic metals, the net moment's fall with pressure was within 12% of the measured one in two of them, but three times too small in YFe₂, and in 29 crystals whose d ln m/d ln V was 1 or more, another meta-GGA found no magnetic order in half, and typically differed by a factor of two in the rest."}, "notes": ["The values leave out spin–orbit coupling."], "caution": "The crystal's structure or ground state is in some doubt; see the notes after the results.", "structure": {"cell": {"a": 4.223, "c": 6.866}, "sites": [["Y", "1a", 0, 0, 0], ["Hf", "1b", 0, 0, 0.5], ["Cu", "2h", "1/3", "2/3", 0.3031], ["Ga", "2i", "2/3", "1/3", 0.2747]], "relaxed_in": "r²SCAN", "starting_structure": "a calculated one from the Open Quantum Materials Database"}, "values": {"log_moment_slope_with_log_volume": 0.06, "hydrostatic_bulk_modulus_GPa": 105}, "ground_state": {"method": "r²SCAN", "program": "dft", "energy_above_hull_meV_per_atom": 6, "magnetic_order": "ferromagnetic"}, "notes_on_the_results": {"notes": ["With 2% less and more volume (steps of 0.02 in ln V), and the shape and atoms relaxed, in the same magnetic order, the pressure changes by +2.18 and −2.01 GPa, which is a bulk modulus of 105 GPa. Each 1% of volume changes a by 0.25% and c by 0.49%.", "The integral of the spin density's size, which is 0.13 μB per atom, changes by −0.25% when squeezed and by −0.01% when stretched, so d ln m/d ln V is 0.06. The net moment changes by −0.002 and −0.001 μB per formula unit.", "The remaining notes are on the crystal's structure and ground state.", "DFT often gives a metal weak moments that the real one lacks, so this one's may not be real."]}, "run_times": {"this_property": ["r²SCAN relaxation in a fixed cell, 5 runs (6 atoms, 1,008 k-points, spin-polarised): from 15 s (2 steps) to 28 s (4 steps) on 16 vCPUs (AMD EPYC), summing to 1.9 min."]}}